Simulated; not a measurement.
{"formula": "Ce3Ga3Ge2O10S3", "space_group": "C2", "property": "the gap and the moments in a hybrid functional", "method": {"name": "a hybrid functional, starting from the crystal as relaxed in r²SCAN", "program": "dft", "settings": {"hybrid": "r2SCAN0"}, "run_in": "r²SCAN0", "as_run": ["The DFT code calculated the crystal as relaxed in r²SCAN, with no atom moved and in its magnetic order, in r²SCAN0, which has 25% exact exchange at every range, with the rest of exchange and correlation from r²SCAN."], "in_general": "Bands and any moments are made self-consistent in the hybrid from the ground state's magnetic order, with atoms held and without spin–orbit coupling. The less a crystal screens, the more exact exchange it needs. In our tests against 125 nonmagnetic solids' measured gaps, HSE06 was mostly nearer where PBE0 gave under 5 eV, which averaged 0.5 too wide. PBE0 was nearer above. Beyond 6.5 eV both fell short. The DFT code gives the levels and the moments, and our own scripts find the band edges among them.", "caveats": ["The starting structure is from Yan et al., Dalton Transactions, 2025, doi:10.1039/d5dt01100k."]}, "notes": ["The DFT code calculated the crystal as relaxed in r²SCAN, with no atom moved and in its magnetic order, in r²SCAN0, which has 25% exact exchange at every range, with the rest of exchange and correlation from r²SCAN."], "values": {"band_gap_by_r²SCAN0_in_eV": 4.46}, "structure": {"cell": {"a": 22.955, "b": 10.11, "c": 14.842, "beta": 130.25}, "sites": [["Ce", "4c", 0.0085, 0, 0.1332], ["Ce", "4c", 0.0139, 0.0047, 0.639], ["Ce", "4c", 0.1777, 0.4421, 0.8019], ["Ce", "4c", 0.1798, 0.4254, 0.3051], ["Ce", "4c", 0.1895, 0.4665, 0.5643], ["Ce", "4c", 0.1928, 0.4664, 0.0674], ["Ga", "2a", 0, 0.4446, 0], ["Ga", "2b", 0, 0.4416, 0.5], ["Ga", "4c", 0.0003, 0.4436, 0.2487], ["Ga", "4c", 0.0938, 0.7283, 0.5925], ["Ga", "4c", 0.0941, 0.7288, 0.3429], ["Ga", "4c", 0.0955, 0.7275, 0.0964], ["Ga", "4c", 0.0952, 0.7277, 0.8473], ["Ge", "4c", 0.1658, 0.1326, 0.4107], ["Ge", "4c", 0.1667, 0.1334, 0.6713], ["Ge", "4c", 0.1666, 0.1352, 0.1737], ["Ge", "4c", 0.1669, 0.1355, 0.9094], ["O", "2a", 0, 0.8078, 0], ["O", "2b", 0, 0.8125, 0.5], ["O", "4c", 0.0009, 0.8102, 0.7522], ["O", "4c", 0.0781, 0.0579, 0.3414], ["O", "4c", 0.0794, 0.0607, 0.5579], ["O", "4c", 0.0805, 0.0567, 0.068], ["O", "4c", 0.0815, 0.0588, 0.8514], ["O", "4c", 0.0873, 0.5451, 0.5848], ["O", "4c", 0.0878, 0.545, 0.8411], ["O", "4c", 0.0888, 0.5447, 0.0901], ["O", "4c", 0.0886, 0.5454, 0.3371], ["O", "4c", 0.163, 0.1106, 0.7867], ["O", "4c", 0.1704, 0.2991, 0.4438], ["O", "4c", 0.1718, 0.1554, 0.2977], ["O", "4c", 0.1716, 0.3013, 0.1498], ["O", "4c", 0.1731, 0.3026, 0.661], ["O", "4c", 0.1729, 0.3041, 0.9336], ["O", "4c", 0.2461, 0.0367, 0.512], ["O", "4c", 0.248, 0.0419, 0.7281], ["O", "4c", 0.2478, 0.0428, 0.233], ["O", "4c", 0.2485, 0.0455, 0.0157], ["S", "4c", 0.0081, 0.3158, 0.1323], ["S", "4c", 0.0097, 0.3175, 0.6356], ["S", "4c", 0.1537, 0.8087, 0.2788], ["S", "4c", 0.1552, 0.7939, 0.7801], ["S", "4c", 0.16, 0.7824, 0.5341], ["S", "4c", 0.1638, 0.7797, 0.0399]], "relaxed_in": "r²SCAN", "starting_structure": "a measured one, from a paper's table"}, "notes_on_the_results": {"notes": ["Band gap (r²SCAN0): 4.46 eV, direct, at Γ. Both edges belong to the majority spin. r²SCAN's own gap is 0.77 eV, and direct, at a point near k = (0.83, 0, 0). Here k is in the reciprocal axes of the conventional cell.", "Moments in r²SCAN0: Ce1 0.94 (0.93 before), Ce2 0.94 (0.94 before), Ce4 0.94 (0.94 before), Ce3 0.94 (0.94 before), Ce5 0.94 (0.93 before), Ce6 0.94 (0.93 before) μB, with a net moment of 3.00 μB per formula unit."]}, "run_times": {"this_calculation": ["r²SCAN0 single point, with its SCF unconverged, 2 runs (84 atoms, 4 k-points, spin-polarised): 17 to 41 min each on 32 vCPUs (Intel Xeon).", "PBEsol+U single point, 2 runs (84 atoms, 3 k-points, spin-polarised): 2.9 to 18 min each on 16 vCPUs.", "PBEsol+U search for the lowest filling of the orbitals (84 atoms, 3 k-points, spin-polarised, light settings): 30 min on 16 vCPUs (Intel Xeon).", "r²SCAN0 single point (84 atoms, 4 k-points, spin-polarised): 72 min on 32 vCPUs (AMD EPYC).", "r²SCAN0 single point with band energies (84 atoms, 4 k-points, bands at 2 k-points, spin-polarised): 3.1 h on 32 vCPUs (AMD EPYC).", "Together these used 184 vCPU-hours."]}}